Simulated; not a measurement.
{"step": "CH2C* → CHC* + H*", "face": "Mo₃Si(110)", "about": "Part of a network of reactions for the thermal atomic layer deposition of Mo3Si on itself. The slab was cut from the crystal at rev-vdW-DF2's lattice (a = 4.891 Å), and is 6.7 Å thick, with its lowest 44% of atoms held and Si outermost. In rev-vdW-DF2 it had the lowest surface energy of 15 endings of 5 low-index faces that aren't polar, each in its smallest cell, at chemical potentials midway between those of the film's equilibria with its two neighbouring solids. In rev-vdW-DF2's tests of this slab with Cl, CO and an adatom, a finer k-mesh than the energies' moved an energy of adsorption by up to 0.008 eV (0.5%), a wider cell (where the site was the same) by 0.005 eV (0.3%), and more held layers by 0.05 eV (3.1%), where the percentages are of those energies' mean size.", "method": "Plane-wave PAW DFT in our DFT code. rev-vdW-DF2 made the structures and vibrations, from starts that learned potentials proposed, and r²SCAN+rVV10, optB88-vdW and RPBE are single points on those structures. optB88-vdW is close kin to rev-vdW-DF2, so their agreement shows little, and RPBE has no dispersion, so it binds large fragments too weakly. A star marks what is adsorbed. Each fragment is alone in its cell on a clean face, where a film that grows is crowded and rough. Energies are electronic, with no zero-point energy unless they say so. The slab is Mo48Si24, with its lowest 32 atoms held, in a cell of 1.35 nm² by 22.5 Å, with a dipole correction. Its k-mesh is 2×2 shifted for structures and 3×3 shifted for energies, which are extrapolated from a Gaussian smearing of 0.2 eV. Each energy had a search for lower electronic states. rev-vdW-DF2's also tested for a magnet, and the other methods have spin only where it found one. Wavenumbers are with the slab held still, so by the reduced mass the stretch of a bond to one of its atoms is too low, by up to about half where that atom is much the lighter. Reactants and products are each at their lowest found, and apart, from runs that aren't among those timed here. Atoms count as bonded within 1.22 times the sum of their covalent radii plus 0.1 Å, and hollows of different stacking aren't told apart.", "search": "The learned potential PET-MAD began 18 scans and 40 guesses with the bonds half made, and refined the lowest, which it also tried at 24 other places. Another learned potential climbed from 32 copies of the lowest tops. DFT tried 3 of the lowest paths, and a lower one may exist. Moves between sites and conformers are taken to be faster than the step. One calculator jumped between all these structures, which is the likely cause of any warning on its trajectory's energy.", "known_errors": ["Against 15 barriers of small molecules on Ru, Rh, Ir and NiAl, derived from measurements (three are those of functionals that match molecular beams, one of them RPBE), the mean absolute error was 0.41 eV (46% of the mean size) in rev-vdW-DF2, 0.50 (55%) in r²SCAN+rVV10, 0.35 (39%) in optB88-vdW and 0.16 (18%) in RPBE. On average rev-vdW-DF2 put the 7 from the gas 0.56 eV (77%) too low, the 5 splittings on the surface 0.29 eV (31%) too low and the 3 recombinations 0.28 eV (22%) too high. In rev-vdW-DF2, 29 differences between them of over 0.2 eV (0.87 on average) were 58% off, and 86% had the right sign. So rev-vdW-DF2 missed our pass mark (0.2 eV and 25%, with differences under 50% off and 85% right in sign). RPBE met it. Trends between faces are barely tested. No measured case had a halogen, a precursor or a large ligand, or was on Mo or a silicide.", "A random 162 steps were searched again on PET-MAD alone, about three times as hard and from another seed. In rev-vdW-DF2 its top was over 0.1 eV lower (about 14% of a typical barrier) in 24, and that much higher in 11. Only 10 of the lower ones were converged saddles that lead to the products, and those were at most 0.5 eV lower.", "As a test of the program alone, VASP made r²SCAN+rVV10 single points on the same structures for 1099 steps of smaller fragments without spin. Its barriers differed from our DFT code's by a mean 0.004 eV (0.6% of their mean size), and by at most 0.03."], "outcome": "The top is a saddle that was converged on DFT's forces, with a negative curvature along its mode. DFT relaxations from its two sides gave the structures before and after it. Those could stop at 0.05 eV/Å, so either may be a shelf and no true minimum.", "top_above_the_reactants_eV": {"rev-vdW-DF2": 1.1, "r²SCAN+rVV10": 1.12, "optB88-vdW": 1.21, "RPBE": 1.2, "range": "0.11 eV, 10% of their mean size (0.11 eV without RPBE)"}, "reaction_energy_eV": {"rev-vdW-DF2": 0.57, "r²SCAN+rVV10": 0.54, "optB88-vdW": 0.68, "RPBE": 0.81, "range": "0.27 eV, 42% of their mean size (0.14 eV without RPBE)", "signs": "agree"}, "rates": {"about": "By transition-state theory, at kT/h over the highest in free energy of the top and the two sides, with no tunnelling, diffusion or count of equivalent paths. Where two fragments meet, a constant is per site, and is to be multiplied by both coverages. The adsorbate's atoms vibrate harmonically on a rigid slab, with imaginary modes and those under 50 cm⁻¹ raised to that, which understates the entropy of what is loosely bound.", "°C": [200, 300, 400], "forward": {"rev-vdW-DF2_zero_point_change_to_the_top_eV": -0.16, "rev-vdW-DF2_prefactor_over_the_top_at_300_°C_per_s": "6.2e+12", "log10_rate_constant_per_s": {"rev-vdW-DF2": [2.7, 4.5, 5.8], "r²SCAN+rVV10": [2.5, 4.3, 5.6], "optB88-vdW": [1.6, 3.6, 5.0], "RPBE": [1.7, 3.6, 5.1], "range": [1.1, 0.9, 0.8], "range_without_RPBE": [1.1, 0.9, 0.8]}}, "backward": {"rev-vdW-DF2_zero_point_change_to_the_top_eV": -0.04, "rev-vdW-DF2_prefactor_over_the_top_at_300_°C_per_s": "1.3e+13", "log10_rate_constant_per_s": {"rev-vdW-DF2": [7.8, 8.8, 9.5], "r²SCAN+rVV10": [7.3, 8.4, 9.1], "optB88-vdW": [7.9, 8.9, 9.6], "RPBE": [9.3, 10.1, 10.6], "range": [2.0, 1.7, 1.5], "range_without_RPBE": [0.6, 0.5, 0.5]}}}, "in_rev-vdW-DF2": {"apart": {"CH2C*": "C to 2 Mo and 1 Si; C to 1 Mo", "CHC*": "C to 2 Mo and 1 Si; C to 1 Mo and 1 Si", "H*": "H to 3 Mo"}, "along_the_path": {"before": {"eV_against_the_top_on_the_structures_mesh": -0.47, "parting_C2–H4_Å": 1.11, "bonded": "C to 2 Mo and 1 Si; C to 1 Mo and 1 Si"}, "top": {"eV_against_the_top_on_the_structures_mesh": 0.0, "parting_C2–H4_Å": 1.67, "bonded": "C to 2 Mo and 1 Si; C to 1 Mo and 1 Si; H to 1 Mo"}, "after": {"eV_against_the_top_on_the_structures_mesh": -0.38, "parting_C2–H4_Å": 2.52, "bonded": "C to 2 Mo and 1 Si; C to 1 Mo and 1 Si; H to 1 Mo and 1 Si"}}, "at_the_top": {"bonds_to_the_slab_Å": {"C1–Si(s)": [1.91], "C1–Mo(s)": [2.06, 2.32], "C2–Si(s)": [1.96], "C2–Mo(s)": [2.27], "H4–Mo(s)": [1.78]}, "own_bonds_Å": {"C1–C2": 1.43, "C2–H3": 1.1}, "bader_charge_e": -1.83, "bader_charges_e": {"C1": -1.08, "C2": -0.69, "H3": 0.08, "H4": -0.14}, "work_function_eV": {"clean": 4.7, "with_it": 4.57}, "d_band_centre_of_the_bonded_atoms_when_clean_eV": -0.28, "largest_move_of_a_slab_atom_Å": 0.13, "wavenumbers_cm-1": "835i 286 353 386 483 529 648 898 1023 1159 1680 3021", "structure_Å": "C1 0.00 0.00 0.87; C2 0.80 1.08 1.37; H3 0.83 1.43 2.41; H4 -0.10 2.45 1.10; Mo(s) 0.62 -1.27 -0.63; Mo(s) -0.12 1.83 -0.57; Si(s) -1.72 -0.31 0.09; Si(s) 2.28 0.96 0.10"}}, "run_times": ["a search for a fragment's poses with the learned potential PET-MAD (76 atoms): 154 s on 16 vCPUs (AMD EPYC).", "a search for a step's saddles with the learned potential PET-MAD (76 atoms): 667 s on 16 vCPUs (Intel Xeon).", "rev-vdW-DF2 search for a saddle and its ends in our DFT code, with the learned potential PET-MAD choosing the steps (76 atoms): 705 s on 16 vCPUs (AMD EPYC).", "rev-vdW-DF2 relaxation of a slab in our DFT code (72 atoms): 31 s on 16 vCPUs (AMD EPYC).", "rev-vdW-DF2 single point on a slab in our DFT code, with a search for lower electronic states, 3 runs (72 to 76 atoms): 19 to 305 s each on 16 vCPUs (AMD EPYC).", "r²SCAN+rVV10 single point on a slab in our DFT code, with a search for lower electronic states, 2 runs (72 to 76 atoms): 95 to 162 s each on 16 vCPUs (AMD EPYC).", "optB88-vdW single point on a slab in our DFT code, with a search for lower electronic states, 2 runs (72 to 76 atoms): 30 to 69 s each on 16 vCPUs (AMD EPYC, Intel Xeon).", "RPBE single point on a slab in our DFT code, with a search for lower electronic states, 2 runs (72 to 76 atoms): 39 to 44 s each on 16 vCPUs (AMD EPYC).", "searches for saddles and their ends with a learned potential, and not DFT (76 atoms): 5 s on one shared H100.", "rev-vdW-DF2 force constants of an adsorbate by finite differences in our DFT code (76 atoms): 807 s on 16 vCPUs (Intel Xeon)."]}